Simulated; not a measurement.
{"property": "adsorption energy", "adsorbate": "AlH3(NEtMe2)", "adsorbate_name": "(ethyldimethylamine)trihydridoaluminium", "adsorbate_formula": "C4H14AlN", "surface": "α-cristobalite SiO₂(101) with 4.9 single silanols per nm²", "series": ["Adsorption of compounds of Al on α-cristobalite SiO₂(101) with 4.9 single silanols per nm², changing the ligands", "Adsorption of AlH3(NEtMe2) on the metals, nitrides and oxides that meet in selective deposition, changing the surface"], "definition": "The energy of the slab with one adsorbate, less those of the relaxed clean slab and the free adsorbate, so that a negative one means binding. It has no zero-point, thermal or spin–orbit term.", "method": "Plane-wave PAW DFT, with a dipole correction and Gaussian smearing of 0.01 eV, extrapolated to none. r²SCAN+rVV10 relaxed the slabs at a cutoff of 570 eV with the Γ point. rev-vdW-DF2, RPBE-D3, HSE06-D3 and ωB97M-V are self-consistent single points on those structures, at 510 eV (570 for ωB97M-V). D3 is the dftd3 library's, with zero damping for RPBE and Becke–Johnson damping for HSE06. The free adsorbate is in a box, at Γ, relaxed from a conformer that the learned potential OrbMol chose. The DFT code's cutoffs are the middle of a smooth edge, and its single points have its search for lower electronic states. The slab's runs have no spin, and that with the adsorbate was tested for a magnetic state.", "slab": "The slab was cut from the bulk crystal, with two sheets of tetrahedra. Its lowest layers are held at the bulk's places, and their cut bonds are capped with H. Its top was annealed with the learned potential PET-MAD-S 1.6, and r²SCAN+rVV10 then chose among several forms. Its cell has 64 O, 32 Si and 16 H, and one adsorbate on one side, which is 0.61 per nm².", "search": "The learned potential PET-MAD with D3 and another learned potential proposed poses from 240 starts and 48 further moves. DFT took a few steps in 10 trials, and went on to relax 4. The search was for the whole molecule, and didn't look for its reactions, whose products may lie much lower. Starts were put in contact, so a barrier may lie between the gas and a structure here.", "known_errors": "Against 14 measured energies of small molecules on hydroxylated silica, r²SCAN+rVV10 failed our check. It missed them by 0.51 eV on average (95% of their mean), mostly binding too strongly, and changes between like cases by 0.30 eV (326%). The other methods' errors in the energies were 83% in rev-vdW-DF2, 78% in RPBE-D3, 101% in HSE06-D3 and 93% in ωB97M-V. All but one of those cases set a powder against the best site of a small patch of glass, which has deep hollows and strained Si. They leave out additions across a Si–O bond, by a rule made after the first results. On quartz, the one crystal, r²SCAN+rVV10's error was 5%. None of those adsorbates had Al. In 76 adsorptions of molecules on silicon and, less often, its oxide and nitride, mostly weak ones, the mean differences from our values corrected to CCSD(T) were 8% (0.05 eV) for r²SCAN+rVV10, 10% for rev-vdW-DF2, 12% for ωB97M-V, 15% for RPBE-D3 and 17% for HSE06-D3. In 70 random cases, two searches that were at least as thorough as this one differed by over 0.05 eV in five (by up to 1.2 eV, or about 50%), and in a sixth only one of them found a minimum with the molecule whole. So a lower structure is missed in a few per cent or more. In 25 cases, 1.3 to 2 times the area moved the energy by 0.02 eV on average (1%), and 0.19 at most. In 27 cases on nine crystalline faces, a slab half as thick again moved it by 0.01 eV on average (1%) and 0.08 at most, but on rutile TiO₂(110) the thickness moved it by up to 0.3 eV (12%).", "adsorption_energy_eV": {"r²SCAN+rVV10": -0.84, "rev-vdW-DF2": -0.75, "RPBE-D3": -0.69, "HSE06-D3": -0.9, "ωB97M-V": -0.84}, "agreement": "The 5 functionals agree on the sign. They span 0.21 eV, or 25% of r²SCAN+rVV10's value.", "log10_of_the_desorption_rate_per_s": {"about": "Only an estimate, which takes the binding energy for the barrier. Its prefactor of 1e16 per second is assumed, and could be off by two or three powers of ten. Each 0.1 eV of error in the energy is about another, and r²SCAN+rVV10 mostly binds too strongly, so the true rate is probably higher, and may lie outside the range. A reaction may come first.", "150 °C": {"r²SCAN+rVV10": 6, "range_over_the_functionals": [5, 8]}, "300 °C": {"r²SCAN+rVV10": 9, "range_over_the_functionals": [8, 10]}}, "in_r²SCAN+rVV10": {"geometry": {"about": "A bond here is a distance within 0.4 Å of the sum of two covalent radii, or 0.3 Å with H.", "binding": "Its Al is bonded to 1 O of the surface.", "bonds_to_the_surface": {"adsorbate Al (which had bonds to 3 H and 1 N) to surface O (which had bonds to 1 H and 1 Si)": {"ang": [2.25], "bond_index_ICOBI": [0.23]}}, "height_of_its_lowest_Al_over_the_outermost_O_ang": 1.34, "its_most_changed_bonds_free_and_adsorbed_ang": {"Al–N": [[2.051, 2.122]], "Al–H": [[1.603, 1.647], [1.6, 1.587], [1.603, 1.598]]}, "largest_move_in_the_slab_but_for_H_ang": {"O": 0.43}, "shortest_distance_to_its_periodic_images_ang": 7.45}, "parts_of_the_energy_eV": {"straining_the_slab": 0.26, "straining_the_adsorbate": 0.17, "joining_the_two_in_those_shapes": -1.27}, "rVV10's_term_within_the_whole_eV": -0.31, "bader_charges_e": {"net_on_the_adsorbate's_atoms": 0.12, "at_its_closest_bonds_before_and_after": {"adsorbate Al (which had bonds to 3 H and 1 N)": [2.32, 2.37], "surface O (which had bonds to 1 H and 1 Si)": [-1.46, -1.5]}}, "dipole_of_the_free_adsorbate_debye": 5.34, "shift_of_the_vacuum_level_on_adsorption_eV": -0.59, "other_relaxed_structures": [{"binding": "No atom of it is within bonding distance of the surface, and it has no ordinary hydrogen bond.", "energy_from_the_same_zero_eV": -0.81}], "structure": {"about": "In Å, from the slab's nearest atom, with z along the outward normal.", "cell_ang": [[12.857, 0.0, 0.0], [-2.052, 12.692, 0.0], [0.0, 0.0, 29.0]], "adsorbate": ["Al -0.86 -2.59 1.01", "H 0.39 -2.79 1.98", "H -1.11 -1.06 0.47", "H -1.68 -3.77 0.34", "C -4.30 -2.35 1.15", "C -3.51 -1.62 2.21", "N -2.22 -2.27 2.60", "C -2.47 -3.58 3.22", "C -1.56 -1.39 3.59", "H -5.17 -1.75 0.89", "H -4.67 -3.32 1.49", "H -3.72 -2.52 0.25", "H -3.25 -0.62 1.86", "H -4.11 -1.50 3.12", "H -2.93 -4.25 2.50", "H -1.52 -4.01 3.53", "H -3.12 -3.48 4.10", "H -0.64 -1.86 3.92", "H -2.22 -1.21 4.44", "H -1.32 -0.44 3.11"], "nearest_atoms_of_the_slab": ["H 0.00 0.00 0.00", "H -2.34 -0.21 -0.15", "O 0.63 -2.88 -0.65", "O -3.52 -4.12 -1.74", "H 1.53 -2.72 -0.31", "O -3.00 0.27 -0.69", "O 0.63 0.71 -0.23", "O -0.99 -3.94 -2.48", "O -2.35 -1.76 -2.26", "Si -2.47 -3.32 -2.67", "O -5.12 -5.82 -0.36", "Si -3.18 -0.38 -2.17", "Si 0.53 -3.53 -2.17", "O -7.20 -0.93 -1.68", "O -4.71 -0.77 -2.49", "Si -4.79 -5.12 -1.80", "Si 0.68 1.32 -1.71", "O -6.11 -4.25 -2.15", "H -4.79 -6.72 -0.23"]}}, "orbital_levels_from_the_vacuum_eV": {"about": "A thin slab's edges differ from a thick crystal's, and may be those of either face. An empty level within 1.2 eV of the vacuum is left out.", "r²SCAN+rVV10": {"clean_slab_over_the_whole_zone": {"highest_filled": -8.31, "lowest_empty": -1.59}, "free_adsorbate": {"highest_filled": -6.29}, "with_the_adsorbate_on_the_mesh": {"highest_filled": -6.35, "shares_of_those_on_the_adsorbate": [0.95]}}, "HSE06": {"clean_slab_over_the_whole_zone": {"highest_filled": -9.17, "lowest_empty": -1.4}, "free_adsorbate": {"highest_filled": -6.86}, "with_the_adsorbate_on_the_mesh": {"highest_filled": -6.92, "shares_of_those_on_the_adsorbate": [0.96]}}}, "runs_below": "They are those on the slab with its adsorbate, and any that ran out of memory. The references' had like inputs, and are left out with their warnings. The first steps were stopped after six on purpose, which the DFT code can call a failure.", "run_times": ["relaxations with a learned potential, and not DFT (132 atoms): 45 s on one shared H100.", "search for poses with the learned potential PET-MAD-S 1.6.0 and D3 (132 atoms): 1,693 s on 16 vCPUs (AMD EPYC).", "r²SCAN+rVV10 first steps from several poses in the DFT code, 3 runs (132 atoms): 145 to 298 s each on 8 vCPUs (AMD EPYC).", "r²SCAN+rVV10 relaxation, 4 runs (132 atoms): 44 to 392 s each on 8 vCPUs (AMD EPYC).", "run in the DFT code that needed more memory, 2 runs: 107 to 112 s each on 8 vCPUs (AMD EPYC).", "r²SCAN+rVV10 single point, 2 runs (132 atoms): 72 to 152 s each on 16 vCPUs (AMD EPYC).", "rev-vdW-DF2 and RPBE single points (132 atoms): 54 s on 8 vCPUs (AMD EPYC).", "HSE06 single point (132 atoms): 18 s on one H200.", "ωB97M-V single point (132 atoms): 28 s on one H200."]}